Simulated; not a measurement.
{"material": "amorphous SiO₂/largely crystalline HfO₂ with an oxide layer of 75% Zr and 25% Nb", "family": "dipole layers between amorphous silica and largely crystalline hafnia", "design": {"dopant": "Nb", "codopant": "Zr", "share": 75}, "added_cations_1e14_per_cm2": {"Nb": 1.81, "Zr": 5.44}, "method": "Learned potentials made this structure. NEP89 quenched the two films, and PET-MAD relaxed them, and then, with every mass set to 25 u, melted the middle of the stack at 5000 K, held it at 3200 K for 4.5 ps, cooled it to 1400 K in 9 ps and then to 100 K, and relaxed it. r²SCAN at 500 eV (PAW, Γ point, dipole correction) then relaxed it for up to 12 steps, towards 0.12 eV/Å. Atoms tagged 0 stayed where the potentials put them, and those tagged 2 moved as one body. The undoped stacks' and crystalline oxides' values were calculated beforehand in the DFT code, with the same PAW files. A threshold shift is the vacuum step of a blank, which is the same stack with a layer of HfO₂, less this stack's.", "check_against_measurements": "This method missed its check: for six elements, differences between mean shifts were 0.32 V off, where 0.25 was allowed and predicting no change gives 0.44. That supports a large change's direction, and not its size. The other quantities are unchecked. No measured shift was compared for Nb. No measured shift was compared for Zr.", "limits": "There is no silicon channel, gate metal or fixed charge, and the layer was put at the interface by hand. The potentials have no explicit long-range electrostatics. PET-MAD's energies favour large dipoles more than r²SCAN's do, so it probably exaggerates differences between layers. The slab's free faces can set its gap. The melt's height is fixed by an assumed volume for each oxide, which the added thickness mostly repeats.", "note": "This is one small glass. Its step scatters from glass to glass by 0.6 to 1.2 V, depending on the layer, so only the mean of many is a prediction. A state's shares are as the DFT code divides it among the atoms, and another division would give other shares.", "zero_of_the_shifts": "The blank only adds HfO₂ to HfO₂, which should shift nothing, yet its vacuum step lies 0.26 ± 0.05 V from that of the stack with no layer, for an unknown cause. So the zero of these shifts is unsure by about that much, and those from the blank were mostly more negative than the measured ones. This layer's mean shift is negative from the blank and positive from the stack with no layer, so the calculation doesn't show which way it moves a threshold.", "threshold_shift_of_all_cells_V": {"mean": -0.087, "standard_error": 0.065, "cells": 128, "mean_from_the_stack_with_no_layer": 0.178}, "r2SCAN": {"vacuum_step_hafnia_less_silica_eV": -1.821, "slab_gap_eV": 3.708, "highest_filled_state_shares": {"O": 0.95, "Si": 0.0, "Hf": 0.05, "Zr": 0.0, "Nb": 0.0}, "lowest_empty_state_shares": {"O": 0.32, "Si": 0.0, "Hf": 0.06, "Zr": 0.05, "Nb": 0.56}, "threshold_shift_V": 0.146, "largest_force_left_eV_per_angstrom": 0.057, "dopants": {"Nb": {"effective_coordination_number": 4.75, "oxygen_bond_angstrom": 1.932, "share_of_its_oxygens_on_Si": 0.09, "share_of_its_oxygens_on_Hf": 0.91}, "Zr": {"effective_coordination_number": 4.95, "oxygen_bond_angstrom": 2.069, "share_of_its_oxygens_on_Si": 0.57, "share_of_its_oxygens_on_Hf": 0.39}}, "Si_O_Si_bridges": 40, "oxygens_on_one_Si": 16, "O_O_bonds": 0}, "structure_from_the_learned_potentials": {"cell_angstrom": [10.5, 10.5, 30.0], "elements": "O O O Si O O O Si Si Si O O O O Si O O O O O O O O O O Si Si O O O Si Si O Si O O Si O O O Si Si Si O Si O O Si O O O O O O O O Si O Si O O Si Si O Si O Si Si O Si O O O Hf O O Hf O O Hf O O O Hf O O Hf Hf Hf O O Hf Hf O O O Hf Hf O O O O O O O Hf O Hf Hf Hf O O O O O O O Hf O O Hf O O Hf O Hf O O O Hf Hf O Hf O O O O O O O O Hf Hf O Zr Nb Zr Nb Zr O O O O Zr O O Zr O O O O O O Zr O O O O O", "tags": "1001110110101101100000101001101011100010000010100111001000101100001101112212211111121222211122112122221221111212122211112211211111112121122221211111111111111111111111111", "positions_angstrom": [[2.727, 7.18, 14.759], [8.244, 7.063, 5.471], [1.873, 1.411, 7.29], [3.62, 2.306, 14.734], [2.294, 4.73, 15.833], [2.608, 6.122, 10.373], [1.326, 9.439, 7.559], [6.85, 6.236, 11.044], [9.621, 2.564, 9.906], [7.905, 9.722, 8.766], [3.712, 5.608, 12.824], [9.821, 8.393, 6.749], [7.596, 7.438, 11.916], [0.836, 4.555, 18.879], [4.308, 3.884, 6.679], [1.93, 8.158, 12.363], [4.185, 4.017, 10.826], [9.495, 9.501, 9.096], [7.973, 9.884, 5.555], [5.726, 4.216, 5.956], [7.394, 2.097, 5.823], [3.8, 10.243, 7.784], [5.91, 1.229, 11.798], [7.485, 3.846, 7.872], [7.441, 5.998, 9.557], [7.238, 3.66, 6.259], [0.405, 1.994, 7.039], [3.994, 9.824, 12.052], [7.237, 4.976, 11.994], [1.698, 5.361, 8.026], [5.106, 0.232, 12.813], [2.68, 9.256, 8.407], [0.185, 2.153, 11.054], [1.439, 7.413, 13.745], [6.091, 2.529, 9.627], [7.784, 0.582, 7.885], [1.443, 4.853, 6.495], [3.001, 4.612, 5.985], [10.309, 1.895, 13.635], [8.394, 4.509, 5.481], [8.338, 4.94, 8.73], [3.43, 1.327, 7.68], [1.965, 6.646, 8.965], [0.536, 7.417, 9.022], [6.887, 0.285, 16.655], [4.382, 4.26, 8.283], [9.311, 4.158, 9.775], [0.031, 8.687, 8.152], [7.431, 8.528, 7.728], [2.376, 9.532, 10.014], [8.829, 4.408, 14.811], [5.247, 6.46, 10.886], [0.649, 3.451, 6.402], [0.347, 5.81, 5.692], [6.943, 10.177, 10.007], [4.195, 2.248, 6.592], [9.213, 5.822, 6.007], [9.158, 5.789, 7.634], [3.904, 5.58, 11.221], [9.852, 1.128, 6.159], [9.076, 10.108, 14.664], [2.437, 9.557, 11.657], [8.248, 0.815, 6.331], [3.086, 7.684, 8.346], [8.273, 8.459, 6.312], [10.147, 2.132, 8.435], [0.07, 1.024, 12.249], [4.635, 3.216, 9.514], [3.798, 1.894, 9.152], [6.782, 1.306, 10.437], [0.714, 5.938, 13.594], [6.307, 9.803, 13.407], [9.168, 1.019, 22.254], [5.245, 9.855, 22.954], [9.378, 5.951, 19.837], [3.971, 2.713, 24.152], [5.444, 6.176, 22.642], [2.364, 9.424, 16.533], [9.541, 7.867, 21.754], [2.334, 4.393, 20.527], [10.367, 2.244, 18.776], [1.66, 2.539, 20.966], [3.308, 3.694, 18.96], [2.864, 7.738, 23.898], [9.871, 0.01, 17.023], [1.076, 4.389, 22.459], [5.338, 2.642, 22.612], [7.798, 0.976, 23.79], [0.407, 6.385, 22.442], [4.721, 3.474, 14.938], [0.421, 10.428, 20.345], [9.406, 0.455, 19.047], [2.624, 4.392, 23.761], [3.425, 9.693, 24.347], [9.103, 3.83, 21.888], [7.161, 6.936, 21.607], [0.006, 2.587, 22.719], [6.381, 0.672, 20.066], [6.044, 8.124, 23.443], [6.893, 5.963, 24.139], [3.83, 4.296, 22.116], [6.359, 4.361, 22.235], [7.627, 6.37, 16.893], [8.758, 9.497, 23.752], [1.17, 8.333, 22.989], [0.529, 6.64, 18.821], [8.14, 1.907, 19.886], [3.673, 0.233, 17.411], [9.072, 3.769, 19.581], [8.019, 7.597, 23.313], [7.61, 1.583, 15.964], [9.167, 2.646, 24.271], [4.432, 0.638, 19.255], [1.493, 2.722, 24.324], [1.595, 6.147, 24.203], [1.148, 0.73, 22.783], [5.523, 9.429, 20.901], [8.21, 7.697, 19.989], [9.614, 8.193, 18.504], [4.643, 5.918, 20.281], [10.256, 9.826, 22.19], [3.898, 7.766, 22.24], [4.531, 6.739, 16.341], [7.353, 4.474, 16.402], [6.182, 0.033, 24.529], [6.183, 7.688, 17.083], [0.495, 8.448, 14.555], [2.093, 1.102, 18.466], [8.652, 3.899, 17.658], [4.27, 8.048, 19.945], [1.6, 2.932, 17.746], [7.228, 0.296, 18.244], [7.93, 4.289, 23.637], [8.515, 7.624, 14.429], [6.461, 0.914, 22.225], [2.758, 9.225, 20.321], [7.16, 4.566, 19.749], [6.692, 2.728, 24.12], [9.323, 6.022, 23.649], [3.848, 0.916, 22.276], [4.049, 6.004, 24.161], [2.478, 0.66, 20.383], [2.724, 1.112, 23.922], [5.471, 2.595, 20.465], [4.127, 5.369, 14.749], [5.42, 4.285, 19.441], [8.146, 9.173, 13.053], [2.736, 7.648, 16.744], [9.542, 1.376, 15.478], [8.251, 9.74, 20.388], [6.41, 7.676, 19.035], [5.33, 0.394, 16.381], [2.601, 7.041, 18.574], [9.646, 8.568, 16.016], [4.291, 1.072, 13.926], [5.684, 4.239, 17.601], [0.927, 4.089, 14.549], [9.389, 10.4, 12.074], [6.29, 5.58, 14.695], [4.372, 8.706, 17.896], [1.501, 0.25, 12.232], [1.478, 6.292, 20.728], [0.394, 2.826, 16.125], [7.949, 5.796, 13.662], [7.313, 9.197, 16.331], [3.038, 1.871, 16.232], [0.769, 7.15, 16.821], [2.389, 2.951, 13.86], [8.304, 1.807, 10.446]]}, "structure_after_r2SCAN": {"cell_angstrom": [10.5, 10.5, 30.0], "elements": "O O O Si O O O Si Si Si O O O O Si O O O O O O O O O O Si Si O O O Si Si O Si O O Si O O O Si Si Si O Si O O Si O O O O O O O O Si O Si O O Si Si O Si O Si Si O Si O O O Hf O O Hf O O Hf O O O Hf O O Hf Hf Hf O O Hf Hf O O O Hf Hf O O O O O O O Hf O Hf Hf Hf O O O O O O O Hf O O Hf O O Hf O Hf O O O Hf Hf O Hf O O O O O O O O Hf Hf O Zr Nb Zr Nb Zr O O O O Zr O O Zr O O O O O O Zr O O O O O", "tags": "1001110110101101100000101001101011100010000010100111001000101100001101112212211111121222211122112122221221111212122211112211211111112121122221211111111111111111111111111", "positions_angstrom": [[2.771, 7.222, 14.665], [8.244, 7.063, 5.471], [1.873, 1.411, 7.29], [3.665, 2.376, 14.549], [2.314, 4.69, 15.761], [2.599, 6.102, 10.362], [1.326, 9.439, 7.559], [6.835, 6.294, 10.973], [9.639, 2.585, 9.893], [7.905, 9.722, 8.766], [3.736, 5.652, 12.777], [9.821, 8.393, 6.749], [7.605, 7.498, 11.815], [0.966, 4.75, 18.667], [4.308, 3.884, 6.679], [1.974, 8.176, 12.282], [4.229, 4.029, 10.818], [9.495, 9.501, 9.096], [7.973, 9.884, 5.555], [5.726, 4.216, 5.956], [7.394, 2.097, 5.823], [3.8, 10.243, 7.784], [5.948, 1.266, 11.773], [7.485, 3.846, 7.872], [7.432, 6.027, 9.5], [7.238, 3.66, 6.259], [0.405, 1.994, 7.039], [4.062, 9.806, 11.974], [7.218, 5.032, 11.917], [1.698, 5.361, 8.026], [5.146, 0.234, 12.745], [2.68, 9.256, 8.407], [0.251, 2.176, 10.988], [1.469, 7.449, 13.662], [6.104, 2.522, 9.583], [7.784, 0.582, 7.885], [1.443, 4.853, 6.495], [3.001, 4.612, 5.985], [10.397, 1.97, 13.526], [8.394, 4.509, 5.481], [8.338, 4.94, 8.73], [3.43, 1.327, 7.68], [1.965, 6.646, 8.965], [0.536, 7.417, 9.022], [6.932, 0.425, 16.497], [4.382, 4.26, 8.283], [9.321, 4.178, 9.776], [0.031, 8.687, 8.152], [7.431, 8.528, 7.728], [2.371, 9.566, 9.991], [8.868, 4.452, 14.651], [5.233, 6.506, 10.813], [0.649, 3.451, 6.402], [0.347, 5.81, 5.692], [6.962, 10.19, 10.014], [4.195, 2.248, 6.592], [9.213, 5.822, 6.007], [9.158, 5.789, 7.634], [3.922, 5.595, 11.178], [9.852, 1.128, 6.159], [9.128, 10.181, 14.561], [2.492, 9.581, 11.618], [8.248, 0.815, 6.331], [3.086, 7.684, 8.346], [8.273, 8.459, 6.312], [10.147, 2.132, 8.435], [0.16, 1.05, 12.177], [4.646, 3.212, 9.505], [3.798, 1.894, 9.152], [6.81, 1.327, 10.412], [0.757, 5.977, 13.494], [6.344, 9.821, 13.364], [9.238, 1.191, 22.062], [5.315, 10.028, 22.763], [9.517, 6.108, 19.77], [4.041, 2.885, 23.96], [5.514, 6.348, 22.45], [2.439, 9.571, 16.329], [9.607, 8.049, 21.572], [2.42, 4.562, 20.341], [10.465, 2.452, 18.636], [1.744, 2.711, 20.808], [3.402, 3.854, 18.792], [2.934, 7.911, 23.707], [9.939, 0.135, 16.911], [1.146, 4.561, 22.267], [5.408, 2.815, 22.42], [7.868, 1.148, 23.598], [0.476, 6.558, 22.25], [4.78, 3.524, 14.76], [0.494, 10.603, 20.159], [9.485, 0.697, 18.892], [2.694, 4.564, 23.57], [3.495, 9.866, 24.155], [9.162, 3.993, 21.712], [7.224, 7.11, 21.418], [0.076, 2.759, 22.527], [6.438, 0.833, 19.88], [6.113, 8.297, 23.252], [6.963, 6.136, 23.948], [3.9, 4.468, 21.924], [6.428, 4.534, 22.043], [7.635, 6.433, 16.724], [8.828, 9.67, 23.56], [1.24, 8.506, 22.797], [0.642, 6.769, 18.667], [8.206, 2.106, 19.731], [3.729, 0.379, 17.236], [9.142, 3.945, 19.414], [8.089, 7.77, 23.122], [7.669, 1.717, 15.792], [9.237, 2.818, 24.08], [4.515, 0.805, 19.071], [1.563, 2.894, 24.132], [1.664, 6.32, 24.011], [1.218, 0.902, 22.592], [5.609, 9.595, 20.715], [8.287, 7.841, 19.805], [9.605, 8.211, 18.216], [4.71, 6.075, 20.084], [10.325, 9.998, 21.999], [3.968, 7.938, 22.049], [4.581, 6.81, 16.255], [7.418, 4.518, 16.241], [6.252, 0.205, 24.338], [6.256, 7.79, 16.915], [0.513, 8.489, 14.436], [2.18, 1.297, 18.276], [8.756, 4.06, 17.494], [4.336, 8.208, 19.758], [1.724, 3.135, 17.497], [7.298, 0.512, 18.073], [8.0, 4.462, 23.445], [8.542, 7.698, 14.329], [6.531, 1.087, 22.034], [2.843, 9.418, 20.116], [7.238, 4.786, 19.542], [6.762, 2.901, 23.928], [9.393, 6.194, 23.458], [3.918, 1.089, 22.084], [4.119, 6.176, 23.969], [2.547, 0.851, 20.186], [2.793, 1.285, 23.731], [5.554, 2.767, 20.282], [4.19, 5.42, 14.681], [5.501, 4.432, 19.259], [8.2, 9.225, 12.969], [2.826, 7.806, 16.604], [9.594, 1.458, 15.345], [8.363, 9.885, 20.173], [6.478, 7.815, 18.858], [5.385, 0.556, 16.21], [2.698, 7.207, 18.439], [9.703, 8.665, 15.941], [4.286, 1.084, 13.81], [5.76, 4.242, 17.429], [0.956, 4.106, 14.375], [9.482, 10.432, 11.999], [6.328, 5.643, 14.582], [4.446, 8.863, 17.703], [1.597, 0.293, 12.212], [1.602, 6.468, 20.571], [0.413, 2.911, 15.974], [7.99, 5.87, 13.544], [7.36, 9.336, 16.216], [3.078, 1.982, 16.045], [0.895, 7.28, 16.686], [2.45, 3.033, 13.668], [8.326, 1.84, 10.451]]}, "run_times": ["melt and quench of 2 cells with the learned potential PET-MAD, 64 runs (169 atoms): 2,537 to 5,374 s each on 4 vCPUs (AMD EPYC, Intel Xeon).", "r²SCAN relaxation, 128 runs (169 atoms): 93 to 1,081 s each on 16 vCPUs (AMD EPYC, Intel Xeon).", "HSE06 single point, 4 runs (169 atoms): 486 to 819 s each on 16 vCPUs (AMD EPYC, Intel Xeon)."]}